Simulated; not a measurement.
{"formula": "Na2CaZrSi2O7F2", "space_group": "P2_1/c", "property": "effective masses", "method": {"name": "r²SCAN without spin–orbit coupling or phonons, as the bare bands' conductivity masses, averaged over each edge's carriers at 300 K", "program": "The DFT code and BoltzTraP2 26.3.1"}, "notes": ["A carrier's mass is the harmonic mean over directions.", "The distance to the next band is the least at one k-point, among the states within 0.1 eV of the edge.", "Coordinates of k are in the reciprocal axes of the conventional cell.", "The remaining notes are on the crystal's structure and ground state.", "The gap in r²SCAN is typically 20 to 30% too narrow, by our tests."], "caution": "Some of these results are doubtful; see the notes after them.", "structure": {"cell": {"a": 7.276, "b": 10.495, "c": 10.018, "beta": 89.93}, "sites": [["Na", "4e", 0.1139, 0.0743, 0.1182], ["Na", "4e", 0.3721, 0.5648, 0.3781], ["Ca", "4e", 0.1278, 0.7017, 0.1076], ["Zr", "4e", 0.3735, 0.197, 0.3892], ["Si", "4e", 0.097, 0.1193, 0.6697], ["Si", "4e", 0.3457, 0.6203, 0.8345], ["O", "4e", 0.1253, 0.6507, 0.8382], ["O", "4e", 0.1343, 0.5194, 0.226], ["O", "4e", 0.1625, 0.143, 0.5156], ["O", "4e", 0.1666, 0.2363, 0.7648], ["O", "4e", 0.381, 0.0245, 0.2861], ["O", "4e", 0.4126, 0.6464, 0.9859], ["O", "4e", 0.4221, 0.7285, 0.7333], ["F", "4e", 0.1331, 0.611, 0.5168], ["F", "4e", 0.3742, 0.1267, 0.9879]], "relaxed_in": "r²SCAN", "starting_structure": "a measured one from the Crystallography Open Database"}, "values": {"electron_mass_mₑ": 3.4, "electron_masses_by_direction_mₑ": {"along c": 1.6, "along a": 6.2, "along b": 8.2}, "electron_density_of_states_mass_mₑ": 3.6, "effective_density_of_conduction_states_at_300_K_per_cm3": 1.7e+20, "conduction_bottom_at": "Γ", "distance_to_the_next_conduction_band_eV": 0.0, "hole_mass_mₑ": 13, "hole_masses_by_direction_mₑ": {"along a": 10, "along b": 13, "along c": 22}, "hole_density_of_states_mass_mₑ": 15, "effective_density_of_valence_states_at_300_K_per_cm3": 1.5e+21, "valence_top_at": "near k = (0.5, 0.24, 0)", "distance_to_the_next_valence_band_eV": 0.0}, "ground_state": {"method": "r²SCAN", "program": "dft", "energy_above_hull_meV_per_atom": 0, "magnetic_order": "none"}, "notes_on_the_results": {"on_the_method": {"known_error": "We have no test on bands as narrow as its electrons' and holes', whose masses depend strongly on the functional, and whose real carriers often hop as small polarons."}}, "run_times": {"this_property": ["r²SCAN single point with band energies, 6 runs (60 atoms, 16 k-points): from 10 s (bands at 1 k-point) to 2.5 min (bands at 320 k-points) on 16 vCPUs (AMD EPYC), summing to 8.6 min.", "BoltzTraP2, band interpolation and Boltzmann transport (60 atoms, 24 bands, 434 irreducible k-points): 7 s on 4 vCPUs (AMD EPYC).", "Together these used 2.3 vCPU-hours."]}}